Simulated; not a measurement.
{"formula": "Ba2InSbO6", "space_group": "Fm-3m", "property": "surface energy and band edges", "of": {"face": "(1 1 1)", "termination": "half a plane of In, with BaO3 at 1.23 Å beneath it as cut"}, "method": {"name": "r²SCAN on a slab", "program": "dft"}, "notes": ["The cut leaves half of one plane on each side, and a face that ends in a whole plane can have very different values.", "The cut breaks 20.2 Ba–O (2.93 Å) and 10.1 In–O (2.16 Å) bonds per nm², for the two new faces together.", "The slab is bare and stoichiometric. A learned potential (PET-OMat) chose its cut and starting positions, from which r²SCAN relaxed it.", "The values leave out spin–orbit coupling.", "The remaining notes are on the crystal's structure and ground state.", "The gap of an oxide of Zn, Cd, In or tetravalent Sn in r²SCAN is often half the real one."], "caution": "Some of these results are doubtful; see the notes after them.", "structure": {"cell": {"a": 8.291}, "sites": [["Ba", "8c", 0.25, 0.25, 0.25], ["In", "4a", 0, 0, 0], ["Sb", "4b", 0.5, 0.5, 0.5], ["O", "24e", 0.26, 0, 0]], "relaxed_in": "r²SCAN", "starting_structure": "a calculated one from the Materials Cloud three-dimensional crystals database, as copied in the data set Massive Atomic Diversity", "slab": {"atoms": 60, "thickness_A": 14.4, "surface_cell": {"a": 5.86, "b": 10.15, "gamma": 90.0}}}, "values": {"surface_energy_J_per_m2": null, "ionisation_energy_eV": null, "electron_affinity_eV": null}, "ground_state": {"method": "r²SCAN", "program": "dft", "energy_above_hull_meV_per_atom": 0, "magnetic_order": "none"}, "notes_on_the_results": {"notes": ["More than 3.5 Å below the face, neighbouring atoms move 0.6 Å against each other as the slab relaxes, so it may no longer be a piece of this crystal. So its figures are unreliable, and none is given as a value."], "on_the_method": {"known_error": "None applies, since it gives no value."}}, "run_times": {"this_property": ["The learned potential PET-OMat, first guess at the structure, which DFT may not use (10 atoms): 7 s on 4 vCPUs (Intel Xeon).", "The learned potential PET-OMat, screening and relaxations of candidate slabs, 3 runs (at most 128 atoms): from 72 s (1 face) to 3.7 min (8 faces) on 16 vCPUs (AMD EPYC), summing to 6.9 min.", "r²SCAN single point, 11 runs: from 12 s (10 atoms, 96 k-points) to 77 s (10 atoms, 1,400 k-points) on 4 vCPUs (AMD EPYC), summing to 6.5 min.", "r²SCAN single point, 5 runs (cell with vacuum): from 19 s (50 atoms, 25 k-points) to 80 s (50 atoms, 100 k-points) on 16 vCPUs (AMD EPYC), summing to 2.9 min.", "r²SCAN relaxation in a fixed cell, 5 runs (cell with vacuum): from 13 s (30 atoms, 9 k-points, 5 steps) to 56 s (60 atoms, 6 k-points, 11 steps) on 16 vCPUs (AMD EPYC), summing to 2.5 min.", "r²SCAN single point with band energies, 2 runs (cell with vacuum): 42 s (50 atoms, 25 k-points, bands at 17 k-points) and 61 s (60 atoms, 12 k-points, bands at 22 k-points) on 16 vCPUs (AMD EPYC).", "r²SCAN single point with band energies (10 atoms, 4×4×4 k-mesh, bands at 1 k-point): 8 s on 4 vCPUs (AMD EPYC).", "HSE06 single point (10 atoms, 4×4×4 k-mesh): 10 s on 16 vCPUs (Intel Xeon).", "HSE06 single point, 2 runs (cell with vacuum): 2.5 min (30 atoms, 9 k-points) and 9.0 min (40 atoms, 6 k-points) on 16 vCPUs (AMD EPYC).", "Together these used 7.3 vCPU-hours.", "These runs were for 4 cuts of its faces together."]}}